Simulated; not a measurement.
{"formula": "K2Pd(CO3)2", "space_group": "C2/m", "property": "effective masses", "method": {"name": "r²SCAN without spin–orbit coupling or phonons, as the bare bands' conductivity masses, averaged over each edge's carriers at 300 K", "program": "The DFT code and BoltzTraP2 26.3.1"}, "notes": ["A carrier's mass is the harmonic mean over directions.", "The distance to the next band is the least at one k-point, among the states within 0.1 eV of the edge.", "Values are capped at 50 mₑ. A heavier mass is only rough, and the interpolation's noise can make it far too light.", "Coordinates of k are in the reciprocal axes of the conventional cell.", "The remaining notes are on the crystal's structure and ground state.", "In our tests on compounds of Rh, Ir, Pd, Pt or Au with oxygen or a halogen, the gap in r²SCAN was typically 30 to 50% narrower than HSE06's, which may itself be too wide."], "caution": "Some of these results are doubtful; see the notes after them.", "structure": {"cell": {"a": 11.275, "b": 5.004, "c": 6.123, "beta": 115.99}, "sites": [["K", "4i", 0.1937, 0, 0.7035], ["Pd", "2a", 0, 0, 0], ["C", "4i", 0.5014, 0, 0.7694], ["O", "4i", 0.3782, 0, 0.173], ["O", "8j", 0.0685, 0.28, 0.2661]], "relaxed_in": "r²SCAN", "starting_structure": "a calculated one from the Alexandria database"}, "values": {"electron_mass_mₑ": 0.93, "electron_masses_by_direction_mₑ": {"along b": 0.34, "along c": 3.9, "normal to the bc plane": "over 50"}, "electron_density_of_states_mass_mₑ": 4.3, "effective_density_of_conduction_states_at_300_K_per_cm3": 2.2e+20, "conduction_bottom_at": "zone-boundary point k = (0.5, 0.5, 0)", "distance_to_the_next_conduction_band_eV": 3.98, "hole_mass_mₑ": 4.5, "hole_masses_by_direction_mₑ": {"along b": 1.5, "along c": 50, "normal to the bc plane": "over 50"}, "hole_density_of_states_mass_mₑ": 13, "effective_density_of_valence_states_at_300_K_per_cm3": 1.1e+21, "valence_top_at": "zone-boundary point k = (0.5, 0.5, −0.5)", "distance_to_the_next_valence_band_eV": 0.5}, "ground_state": {"method": "r²SCAN", "program": "dft", "energy_above_hull_meV_per_atom": 3, "magnetic_order": "none"}, "notes_on_the_results": {"notes": ["Electrons, whose edge lies at the zone-boundary point k = (0.5, 0.5, 0): 0.34 mₑ along b, 3.89 along c and 14000 normal to the bc plane, with a harmonic mean of 0.93. Their density-of-states mass, with all bands and valleys, is 4.27 mₑ. At the edge's own wavevector, the next band lies 4.14 eV higher. Among the states within 0.1 eV of the edge, that vertical distance falls to about 3.98 eV.", "Holes, whose edge lies at the zone-boundary point k = (0.5, 0.5, −0.5): 1.54 mₑ along b, 49.9 along c and 17000 normal to the bc plane, with a harmonic mean of 4.48. Their density-of-states mass, with all bands and valleys, is 12.6 mₑ. At the edge's own wavevector, the next band lies 0.56 eV lower. Among the states within 0.1 eV of the edge, that vertical distance falls to about 0.50 eV.", "The gap of these bands, 1.13 eV, is well under HSE06's with spin–orbit coupling, 2.74, so their edges may be other states than the real ones, or have other shapes."], "on_the_method": {"known_error": "We have no test on bands as narrow as its holes', whose masses depend strongly on the functional, and whose real carriers often hop as small polarons."}}, "run_times": {"this_property": ["r²SCAN single point with band energies, 2 runs (11 atoms, 60 k-points): 5 s (bands at 2 k-points) and 14 s (bands at 114 k-points) on 4 vCPUs (Intel Xeon).", "r²SCAN single point with band energies, 4 runs (11 atoms, 60 k-points): from 8 s (bands at 262 k-points) to 14 s (bands at 320 k-points) on 16 vCPUs (Intel Xeon), summing to 45 s.", "BoltzTraP2, band interpolation and Boltzmann transport (11 atoms, 3 bands, 636 irreducible k-points): 7 s on 4 vCPUs (AMD EPYC).", "Together these used 14 vCPU-minutes."]}}